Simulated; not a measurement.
{"material": "perovskite BaTiO₃ with 1 Al for Ti and 1 Nb for Ti in 8 formula units, in the lowest arrangement found, stress-free", "wanted": "its permittivity, soft modes and gap, as a capacitor's dielectric", "series": ["perovskite ATiO₃ with 1 Al for Ti and 1 Nb for Ti in 8 formula units, in the lowest arrangement found, stress-free: A changes", "perovskite BaTiO₃ with 1 M for Ti and 1 Nb for Ti in 8 formula units, in the lowest arrangement found, stress-free: M changes", "perovskite BaTiO₃ with 1 Al for Ti and 1 M for Ti in 8 formula units, in the lowest arrangement found, stress-free: M changes", "perovskite BaTiO₃ with 1 Al for Ti in 8 formula units, made neutral, in the lowest arrangement found, stress-free: what makes it neutral changes", "perovskite BaMO₃ with 1 Al for M and 1 Nb for M in 8 formula units, in the lowest arrangement found, stress-free: M changes"], "method": "Plane-wave PAW DFT in VASP 6.6.1 (a patched build, r10), at 0 K and without spin, in a neutral periodic cell, Ba₈Ti₆AlNbO₂₄. It has a cutoff of 600 eV, mostly the GW potentials, a correction for Pulay stress, and 8 k-points, moved a quarter of a step off Γ. The learned potential PET-MAD relaxed all 3 distinct arrangements of the added and missing atoms. It then searched for distortions from 40 shaken starts, and PBEsol relaxed its lowest 3 minima and went on from the lowest. As the cell repeats, its added Nb and Al atoms form endless rows of sites under 4 Å apart. Each functional relaxed the atoms and the lattice itself, and went on downhill wherever a vibration at Γ was unstable, alone or with a strain, whose stiffness was taken from the learned potential. So only distortions with this cell's period were tried. Force constants are by central differences: along all 117 directions in PBEsol, and along the soft and polar ones (10 in r²SCAN+rVV10 and 15 in the LDA) in the others, with PBEsol's between the rest. Optical permittivities and Born charges are by perturbation theory, which VASP doesn't have for meta-GGAs. So each permittivity that is labelled r²SCAN+rVV10 has that functional's structure and forces, but PBEsol's optical part and Born charges on that structure. For fields of 1 MV/cm, the atoms are relaxed at fixed strain under the field's forces on their zero-field Born charges, with the symmetry that the field leaves. Gaps are on a finer mesh through Γ. A hybrid's is for the r²SCAN+rVV10 structure, as PBEsol's gap there plus the hybrid's change from it on a coarse mesh. The dielectric-dependent hybrid is PBE0 with its share of exact exchange set to 1 over PBEsol's mean optical permittivity there.", "definitions": "Permittivities are relative and at fixed strain, for one domain with classical ions at 0 K, and have no part from moving walls, hopping defects or carriers. a, b and c are the conventional axes of the ideal perovskite structure, as this cell deforms them. Where it shears them, values along a, b and c are along the three perpendicular directions that lie nearest to them. A mean is a third of the trace. A numerical range is for every force constant being 0.1 eV/Å² stiffer or softer, and a permittivity is given as over a value where a direction that carries a dipole is too flat to resolve. The permittivity between two fields is the change in electric displacement over the change in field, each applied to the relaxed cell. An axis's soft mode is the lowest transverse vibration that gives at least a tenth of the ions' permittivity along it, or else the one that gives most. Where several give about a tenth, a slight change in the forces can change which that is. A negative frequency is an imaginary one. A polar distortion is one that allows a polarisation which the ions on their ideal sites wouldn't, and may be only a dopant's off-centring. Shifts are from the nearest ideal sites, less the anions' mean shift. Their polarisation has no part from the electrons, and includes that of the atoms that move around a dopant or vacancy, which isn't ferroelectricity. Space groups hold within 0.012 Å, and coordinations are Hoppe's effective ones. A cell's framework is the bonds of the cations on Ti's sites, up to 1.3 times each one's mean length. The cell counts as its phase while it keeps most of the ideal framework's bonds, gains few others, and keeps roughly its shape, so it may be tilted, distorted, or rebuilt around a dopant.", "known_errors": ["Against measurements, where the first method is judged by marks that were set beforehand. In these checks alone, a cell with any polar distortion counts as having a 1/ε of 0, since none of the measured crystals is ferroelectric.", "1/ε of titanates and KTaO₃ at room temperature, in r²SCAN+rVV10, PBEsol and the LDA: 5 values are off by a mean 46%, 61% and 32%, or with signs −43%, −61% and −12% (mark 20%). That misses. Scored again afterwards, with each polar cell's own permittivity: 5 values are off by a mean 36%, 42% and 32%, or with signs −33%, −41% and −12%.", "1/ε of rutile, titanates and BaZrO₃ under 50 K, in r²SCAN+rVV10, PBEsol and the LDA: 6 values are off by a mean 32%, 49% and 31%, or with signs −27%, −49% and −2.7% (mark 20%). That misses.", "1/ε between undoped oxides or their axes, in r²SCAN+rVV10, PBEsol and the LDA: 20 changes are off by 23%, 24% and 26% of their mean size (mark 50%); the sign is right in 20, 20 and 20 of 20 (mark 80%). That passes. Scored again afterwards, with each polar cell's own permittivity: 20 changes are off by 24%, 26% and 26% of their mean size; the sign is right in 20, 19 and 20 of 20.", "1/ε with doping or alloying, in rutile, perovskites and MgO, where Al in rutile has only a sign, in r²SCAN+rVV10, PBEsol and the LDA: 7 changes are off by 132%, 122% and 136% of their mean size (mark 50%); the sign is right in 8, 5 and 7 of 10 (mark 80%). That misses. Scored again afterwards, with each polar cell's own permittivity: 7 changes are off by 62%, 72% and 63% of their mean size; the sign is right in 8, 6 and 7 of 10.", "Whether a crystal, alloy or strained film is ferroelectric when cold, in r²SCAN+rVV10, PBEsol and the LDA: it's right in 17, 15 and 17 of 19 (mark 80%). That passes.", "SrTiO₃'s permittivity between ±1 MV/cm at room temperature, from a fit that is probably extrapolated, and which of two directions in rutile a field lowers more, in r²SCAN+rVV10, PBEsol and the LDA: 1 value is off by 39%, 54% and 17%, or with signs 39%, 54% and 17% (mark 30%); the sign is right in 1, 1 and 1 of 1 (mark 100%). That misses.", "Undoped oxides' soft modes at room temperature, in r²SCAN+rVV10, PBEsol and the LDA: 11 values are off by a mean 17%, 27% and 15%, or with signs −14%, −27% and −9% (mark 15%). That misses.", "Undoped oxides' lattice constants at room temperature, in r²SCAN+rVV10, PBEsol and the LDA: 12 values are off by a mean 0.2%, 0.3% and 1.2%, or with signs −0.2%, −0.3% and −1.2% (mark 0.5%). That passes.", "Undoped oxides' optical permittivity, which for the first method is PBEsol's on its structure, in r²SCAN+rVV10, PBEsol and the LDA: 7 values are off by a mean 15%, 16% and 15%, or with signs 15%, 16% and 15% (mark 10%). That misses.", "Undoped oxides' gaps, mostly optical ones, in HSE06, the dielectric-dependent hybrid, r²SCAN+rVV10, PBEsol and the LDA: 18 values are off by a mean 8%, 6%, 29%, 42% and 40%, or with signs −2.6%, 3.0%, −29%, −42% and −40% (mark 10%); 11 changes are off by 38%, 20%, 38%, 48% and 43% of their mean size (mark 50%); the sign is right in 10, 11, 10, 9 and 10 of 11 (mark 80%). That passes.", "A ferroelectric cell's permittivity is that of one frozen domain. So a dopant or strain that makes it more polar can lower it here, and yet raise it at room temperature, by bringing the Curie point nearer. No such permittivity has a check against measurements.", "A finer k-mesh moved a soft mode's force constant by up to 0.1 eV/Å² in rutile, anatase and SrTiO₃, which is about 3% of a permittivity of 100, and 30% of one of 1,000. Equivalent axes can differ by as much. Four cases were repeated whole on finer meshes, which moved their gaps by under 1%.", "In the first 63 repeats in Quantum ESPRESSO, with other potentials, PBEsol's 1/ε differed by a median 3%. Soft crystals differed more: KTaO₃'s permittivity was about 330 here and 2,500 there, and BaO's 109 and 75.", "A doped cell is one arrangement, and not an average over them. So the arrangement, and the cell's shape, can decide the sign of a change, and of a trend with the share.", "The learned potential slightly favours polar forms. Of the first 135 cells that were searched again from another seed, two ended lower, by 1 and 4 meV per formula unit. "], "doubts": ["Some of these results are doubtful; see the notes after them."], "static_permittivity_along_a_b_c": {"r²SCAN+rVV10": [79.5, 43.7, 79.5], "PBEsol": [83.0, 49.3, 83.0], "LDA": [97.3, 89.7, 97.3]}, "mean_static_permittivity": {"r²SCAN+rVV10": 67.5, "PBEsol": 71.8, "LDA": 94.8}, "principal_static_permittivities": {"r²SCAN+rVV10": [39.9, 76.5, 86.2], "PBEsol": [44.8, 80.9, 89.6], "LDA": [71.5, 104, 109]}, "optical_permittivity_along_a_b_c": {"PBEsol on the r²SCAN+rVV10 structure": [5.85, 5.77, 5.85], "PBEsol": [5.89, 5.82, 5.89], "LDA": [6.01, 6.04, 6.01]}, "along c (the most polarisable axis in PBEsol)": {"static_permittivity's_numerical_range": {"r²SCAN+rVV10": [76.9, 82.2], "PBEsol": [80.2, 85.9], "LDA": [93.5, 102]}, "permittivity_between_fields_of_±1_MV_per_cm": {"r²SCAN+rVV10": 121, "PBEsol": 122, "LDA": 168}, "polarisation_gained_in_each_field_uC_per_cm2": {"r²SCAN+rVV10": [15.6, 5.6], "PBEsol": [15.63, 5.82], "LDA": [23.41, 6.19]}, "energy_stored_in_each_field_J_per_cm3": {"r²SCAN+rVV10": [6.17, 2.62], "PBEsol": [6.85, 2.74], "LDA": [3.36, 2.83]}}, "soft_mode_along_a_b_c_per_cm": {"r²SCAN+rVV10": [129, 176, 129], "PBEsol": [141, 165, 141], "LDA": [122, 124, 122]}, "its_share_of_the_ions'_permittivity": {"r²SCAN+rVV10": [0.13, 0.16, 0.13], "PBEsol": [0.15, 0.2, 0.15], "LDA": [0.26, 0.15, 0.26]}, "the_cell's_lowest_and_highest_optical_vibration_per_cm": {"PBEsol": [97, 788]}, "gap_eV": {"r²SCAN+rVV10": 2.24, "PBEsol": 1.88, "LDA": 1.79, "HSE06": 3.31, "dielectric-dependent hybrid": 3.37}, "dielectric-dependent_hybrid's_share_of_exact_exchange": 0.172, "space_group": {"r²SCAN+rVV10": "Cm, with a polar distortion", "PBEsol": "Cm, with a polar distortion", "LDA": "Cm, with a polar distortion"}, "a_b_c_A": {"r²SCAN+rVV10": [3.994, 4.004, 3.994], "PBEsol": [3.981, 3.989, 3.981], "LDA": [3.948, 3.942, 3.948]}, "angles_deg": {"r²SCAN+rVV10": [90.1, 90.0, 89.9], "PBEsol": [90.1, 90.0, 89.9], "LDA": [90.0, 90.0, 90.0]}, "volume_per_formula_unit_A3": {"r²SCAN+rVV10": 63.85, "PBEsol": 63.23, "LDA": 61.44}, "mean_polar_shift_of_Ti_along_a_b_c_A": {"r²SCAN+rVV10": [0.064, 0.103, -0.064], "PBEsol": [0.061, 0.097, -0.061], "LDA": [0.046, 0.064, -0.046]}, "polarisation_of_the_ions'_shifts_by_formal_charges_uC_per_cm2": {"r²SCAN+rVV10": 14.5, "PBEsol": 14.0, "LDA": 10.0}, "mean_angle_at_the_anions_that_join_octahedra_deg": {"r²SCAN+rVV10": 175.0, "PBEsol": 175.2, "LDA": 176.5}, "what_explains_them_in_r²SCAN+rVV10": {"by_element": {"Ba": {"mean_bond_A": 2.824, "shortest_bond_A": 2.75, "coordination": 11.9, "largest_shift_A": 0.1, "mean_PBEsol_born_charge_along_a_b_c_e": [2.78, 2.82, 2.78]}, "Ti": {"mean_bond_A": 1.963, "shortest_bond_A": 1.857, "coordination": 5.4, "largest_shift_A": 0.17, "mean_PBEsol_born_charge_along_a_b_c_e": [6.27, 6.25, 6.27]}, "Nb": {"mean_bond_A": 1.998, "shortest_bond_A": 1.978, "coordination": 6.0, "largest_shift_A": 0.05, "mean_PBEsol_born_charge_along_a_b_c_e": [8.1, 6.29, 8.1]}, "Al": {"mean_bond_A": 1.999, "shortest_bond_A": 1.986, "coordination": 6.0, "largest_shift_A": 0.05, "mean_PBEsol_born_charge_along_a_b_c_e": [4.18, 4.18, 4.18]}, "O": {"largest_shift_A": 0.05, "mean_PBEsol_born_charge_along_a_b_c_e": [-3.01, -2.94, -3.01]}}, "framework's_bonds": {"ideal": 48, "lost": 0, "new": 0}, "valence_edge": {"over_the_mean_potential_at_the_oxygen_cores_eV": 122.25, "elements'_shares": {"O": 0.99}}, "conduction_edge": {"over_the_mean_potential_at_the_oxygen_cores_eV": 124.48, "elements'_shares": {"Ti": 0.69, "Nb": 0.21, "O": 0.09}}}, "changes": {"from": "perovskite BaTiO₃, stress-free", "1000 over the mean static permittivity": {"r²SCAN+rVV10": -5.7, "PBEsol": -4.0, "LDA": -0.6, "methods_agree_on_the_sign": "yes"}, "the permittivity between fields of ±1 MV/cm along the most polarisable axis": {"r²SCAN+rVV10": 67.6, "PBEsol": 55.6, "LDA": -91.0, "methods_agree_on_the_sign": "no"}, "the gap, in eV": {"r²SCAN+rVV10": -0.51, "PBEsol": -0.44, "LDA": -0.34, "HSE06": -0.56, "dielectric-dependent hybrid": -0.51, "methods_agree_on_the_sign": "yes"}}, "r²SCAN+rVV10_structure": {"cell_A": [[7.987, 0.005, -0.003], [0.005, 8.007, -0.005], [-0.003, -0.005, 7.987]], "fractional_positions": {"Ba": "0.0014 0.9964 0.9986; 0.0013 0.9961 0.4983; 0.0015 0.5086 0.9985; 0.0014 0.5086 0.4980; 0.5017 0.9961 0.9987; 0.5011 0.9959 0.4989; 0.5020 0.5086 0.9986; 0.5014 0.5089 0.4986", "Ti": "0.2599 0.2595 0.2480; 0.2565 0.7605 0.2491; 0.7602 0.2588 0.2398; 0.7520 0.2595 0.7401; 0.7562 0.7590 0.2438; 0.7509 0.7605 0.7435", "Nb": "0.2513 0.2502 0.7487", "Al": "0.2508 0.7506 0.7492", "O": "0.2479 0.2484 0.0012; 0.9939 0.2468 0.2521; 0.2475 0.9949 0.2501; 0.2478 0.2484 0.5011; 0.9988 0.2484 0.7521; 0.2497 0.9991 0.7503; 0.2492 0.7488 0.0007; 0.9944 0.7473 0.2509; 0.2476 0.4914 0.2500; 0.2491 0.7489 0.5005; 0.9993 0.7488 0.7508; 0.2498 0.4990 0.7502; 0.7479 0.2468 0.0061; 0.4920 0.2468 0.2521; 0.7473 0.9928 0.2527; 0.7479 0.2468 0.5080; 0.4989 0.2484 0.7522; 0.7499 0.9949 0.7525; 0.7491 0.7473 0.0056; 0.4961 0.7474 0.2509; 0.7475 0.4931 0.2525; 0.7491 0.7474 0.5039; 0.4995 0.7489 0.7509; 0.7500 0.4914 0.7524"}}, "notes_on_the_results": {"doubts": ["In r²SCAN+rVV10, PBEsol and the LDA a field of 1 MV/cm seems to switch the cell to another polarisation or form, which may even lie slightly lower, so the permittivity between the fields includes that jump, and may not be reversible.", "In r²SCAN+rVV10, PBEsol and the LDA the cell is polar, so its permittivity may be a frozen ferroelectric's, and far from that at room temperature."]}, "run_times": ["a search with the learned potential PET-MAD (40 atoms): 450 s on 16 vCPUs (AMD EPYC).", "PBEsol relaxation in VASP, 4 runs (40 atoms): 553 to 1,138 s each on 32 vCPUs (AMD EPYC).", "PBEsol forces on displaced atoms in VASP, 8 runs (40 atoms): 1,549 to 2,598 s each on 32 vCPUs (AMD EPYC, Intel Xeon).", "r²SCAN+rVV10 relaxation in VASP, 2 runs (40 atoms): 1,327 to 2,018 s each on 32 vCPUs (AMD EPYC).", "PBEsol permittivity and Born charges by perturbation theory in VASP, 2 runs (40 atoms): 2,592 to 2,685 s each on 32 vCPUs (Intel Xeon).", "r²SCAN+rVV10 forces on displaced atoms in VASP, 5 runs (40 atoms): 786 to 1,637 s each on 32 vCPUs (AMD EPYC, Intel Xeon).", "r²SCAN+rVV10 relaxation under constant forces in VASP, 6 runs (40 atoms): 883 to 2,077 s each on 32 vCPUs (AMD EPYC, Intel Xeon).", "r²SCAN+rVV10 levels on a fine mesh in VASP (40 atoms): 809 s on 32 vCPUs (AMD EPYC).", "PBEsol relaxation under constant forces in VASP, 2 runs (40 atoms): 565 to 897 s each on 32 vCPUs (AMD EPYC, Intel Xeon).", "PBEsol levels on a fine mesh in VASP, 2 runs (40 atoms): 615 to 667 s each on 32 vCPUs (AMD EPYC).", "LDA relaxation in VASP (40 atoms): 848 s on 32 vCPUs (Intel Xeon).", "LDA forces on displaced atoms in VASP, 2 runs (40 atoms): 1,012 to 1,162 s each on 32 vCPUs (AMD EPYC).", "LDA permittivity and Born charges by perturbation theory in VASP (40 atoms): 2,136 s on 32 vCPUs (Intel Xeon).", "LDA relaxation under constant forces in VASP, 3 runs (40 atoms): 342 to 1,292 s each on 32 vCPUs (AMD EPYC, Intel Xeon).", "LDA levels on a fine mesh in VASP (40 atoms): 586 s on 32 vCPUs (Intel Xeon).", "HSE06 single point in VASP (40 atoms): 1,148 s on 32 vCPUs (AMD EPYC).", "dielectric-dependent hybrid single point in VASP (40 atoms): 879 s on 32 vCPUs (AMD EPYC)."]}